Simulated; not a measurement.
{"material": "amorphous Al₂O₃", "defect": "As in place of Al", "method": "These results are calculated by density functional theory, in the hybrid HSE06 unless a key names another functional. The film is modelled by 6 periodic cells, with no surface, which were chosen from 8 for a low energy and a wide gap. First the learned potential PET-MAD-S 1.6 quenched them from the melt at about 60 K/ps, with springs to keep hot anions from pairing. r²SCAN then aged each by keeping whichever of over 100 local disturbances lowered it, and r²SCAN+rVV10 relaxed it to zero stress. Plain r²SCAN then relaxed its atoms once more. Each site is a random Al atom of a cell. The film only relaxes about the defect, and isn't melted or annealed with it, so an impurity that was there during growth may be bonded otherwise. Our plane-wave PAW DFT code relaxed each charge at fixed volume and spin, first in r²SCAN (500 eV) from distorted starts and from the neighbouring charges' structures, and then in HSE06 (450 eV) from the best of those, at the k-point (¼, ¼, ¼), with Γ too for the band edges. Spin–orbit coupling and zero-point motion are left out. Charged cells have Kumagai and Oba's correction, and vertical levels that of Gake et al., both in our own code, with the film's dielectric constants from perturbation theory in r²SCAN, at Γ in one to three of its cells.", "known_error": "In our tests, mostly on vacancies, H and main-group guests in oxides and nitrides, a site's thermodynamic level in HSE06 moved by 0.05 eV in VASP at the same structures (root mean square), by 0.2 in a cell four times as large, and by 0.2 with 60% more starts, which moved a mean of six sites by 0.1. Most hardly moved, and a few by 1 eV or more. Those starts moved HSE06's vertical levels by 0.4 eV, and formation energies in both HSE06 and r²SCAN by 0.2, apart from two sites in Si₃N₄. Where we compared them, HSE06's gaps of such cells lay from about 1.5 eV under measured ones (SiO₂ and AlN) to about 1 over (Nb₂O₅), so whether a level near an edge is in a real film's gap isn't settled.", "check_against_measurements": "In HSE06, eleven vertical levels in amorphous oxides were 0.9 eV from measured absorption, photoemission and detrapping energies (root mean square), which misses our bar of 0.6, though an absorption also has the attraction that these leave out. The error in a change was 1.2 eV, against 2.1 for predicting none. HSE06's thermodynamic levels in two silicate glasses failed against redox potentials in melts: under 80% of pairs were in order, and changes were worse than predicting none. A melt compensates each charge and these cells don't, and the errors follow the defect's charge, by about 1 eV for each unit.", "definitions": "A level is the Fermi level at which two relaxed charges are equal in energy, whatever barrier lies between them. A vertical level keeps the atoms of its first charge, and has no attraction between electron and hole. Each method's edges are its own highest filled and lowest empty levels of the same cell with nothing added. They can be tail states, and they and the film's own traps can lie on the miscoordinated atoms that a fast quench leaves. U is the level at which a charge gains an electron less that at which it loses one. It is given only at sites where every carrier is on or beside the defect, and the spin on the As changes in both steps with no bond between anions made or broken, so its mean needn't be the difference of the mean levels. A carrier counts as spread if under about half of it lies in a sphere of 15 atoms' volume. So small a cell can't hold a shallow, hydrogen-like state. A state with no unpaired electron is spin-restricted. Each method has its own state of each charge, which is the lowest that it found, except that one with a spread carrier has to be 0.7 eV lower to count, and one with a carrier trapped elsewhere 0.5 eV. Charges that weren't tried can be lower, as the film itself can trap further carriers. A bond is any contact within 0.45 Å of the covalent radii's sum that no third atom bridges at over 80°. Formation energies have the Fermi level at the method's own valence edge, and exchange atoms with black As and fcc Al. They leave out what the glass itself gained, where undoing the defect shows a gain. If the As held all the change, its formal valence would be the charge plus 3. An atom's spin or share is that in its Voronoi cell.", "charges_tried": ["+2", "+1", "0", "−1"], "site": "4 of 6", "place_angstrom": [10.08, 0.54, 0.66], "bonds_of_the_Al_that_was_there_in_r2scan": "O at 1.81, O at 1.87, O at 1.89, O at 1.89, O at 1.89, O at 2.31 Å", "the_host_cells_atoms_by_number_of_bonds_in_r2scan": {"Al": {"4": 21, "5": 19, "6": 4}, "O": {"2": 3, "3": 55, "4": 8}}, "structure_before_relaxing_made_from_the_r2scan_host": {"lattice_angstrom": [[10.424, -0.027, -0.093], [-0.027, 10.313, 0.183], [-0.093, 0.183, 10.787]], "positions_angstrom": {"Al1": [9.85, 7.89, 7.23], "Al2": [8.38, 10.27, 3.46], "Al3": [8.18, 6.14, 5.24], "Al4": [0.93, 5.05, 7.98], "Al5": [5.69, 5.9, 3.45], "Al6": [1.79, 2.8, 6.66], "Al7": [2.08, 7.62, 9.2], "Al8": [0.08, 8.21, 1.06], "Al9": [9.79, 3.28, 1.02], "Al10": [8.71, 2.98, 4.95], "Al11": [10.12, 2.55, 9.22], "Al12": [8.47, 6.77, 2.45], "Al13": [3.24, 4.98, 10.33], "Al14": [7.33, 9.26, 1.21], "Al15": [2.07, 2.69, 1.3], "Al16": [3.7, 8.1, 3.71], "Al17": [0.57, 10.31, 8.27], "Al18": [4.55, 8.71, 7.82], "Al19": [1.11, 3.77, 4.0], "Al20": [7.0, 4.53, 1.14], "Al21": [7.27, 2.22, 7.83], "Al22": [0.56, 6.94, 4.16], "Al23": [3.09, 0.66, 7.78], "Al24": [1.94, 8.87, 6.0], "Al25": [5.42, 0.74, 9.89], "Al26": [2.8, 9.81, 0.2], "Al27": [8.32, 0.25, 6.35], "Al28": [4.83, 7.76, 10.85], "Al29": [5.78, 5.76, 9.36], "Al30": [1.36, 9.85, 2.83], "Al31": [8.49, 5.01, 8.98], "Al32": [4.83, 2.98, 2.82], "Al33": [5.96, 4.3, 5.68], "Al34": [7.58, 2.14, 2.01], "Al35": [8.29, 9.9, 9.42], "Al36": [4.92, 10.07, 2.38], "Al37": [0.58, 5.84, 0.12], "Al38": [6.44, 8.54, 5.09], "Al39": [7.16, 7.53, 7.83], "Al40": [3.32, 6.19, 6.44], "Al41": [2.79, 5.4, 2.52], "Al42": [4.75, 3.17, 8.2], "Al43": [2.83, 1.24, 3.98], "O44": [5.56, 4.17, 3.92], "O45": [1.97, 10.01, 4.57], "O46": [4.52, 1.31, 3.33], "O47": [7.72, 4.46, 5.35], "O48": [6.88, 5.97, 2.14], "O49": [10.33, 3.52, 5.09], "O50": [4.58, 10.24, 8.76], "O51": [5.96, 8.41, 6.79], "O52": [3.22, 9.2, 2.4], "O53": [8.24, 1.85, 3.64], "O54": [3.39, 2.39, 7.51], "O55": [9.81, 0.73, 9.14], "O56": [4.82, 5.53, 5.99], "O57": [9.09, 9.28, 0.43], "O58": [5.7, 8.5, 1.32], "O59": [8.51, 8.28, 8.72], "O60": [3.24, 8.37, 10.4], "O61": [0.69, 3.5, 2.28], "O62": [7.19, 5.14, 10.3], "O63": [3.4, 7.29, 7.88], "O64": [0.7, 7.7, 10.39], "O65": [2.95, 3.34, 10.73], "O66": [8.33, 1.98, 6.3], "O67": [3.35, 9.64, 6.79], "O68": [8.52, 3.22, 8.68], "O69": [0.81, 8.07, 2.81], "O70": [9.85, 5.92, 7.98], "O71": [3.28, 3.71, 2.51], "O72": [7.43, 0.41, 7.87], "O73": [9.67, 6.57, 1.18], "O74": [8.33, 7.39, 6.39], "O75": [7.07, 5.76, 8.03], "O76": [0.75, 3.31, 8.11], "O77": [4.43, 4.73, 8.86], "O78": [4.77, 5.8, 0.14], "O79": [2.07, 4.93, 6.65], "O80": [6.86, 10.19, 10.44], "O81": [9.73, 9.74, 6.96], "O82": [2.08, 0.24, 9.22], "O83": [9.32, 6.28, 3.92], "O84": [8.41, 3.87, 1.92], "O85": [2.13, 5.55, 0.95], "O86": [8.74, 1.76, 0.73], "O87": [8.11, 8.49, 2.66], "O88": [1.13, 9.77, 0.95], "O89": [5.97, 3.09, 6.9], "O90": [7.7, 9.79, 5.05], "O91": [1.84, 5.76, 9.33], "O92": [1.09, 8.53, 7.98], "O93": [2.3, 2.68, 4.87], "O94": [6.9, 0.36, 2.12], "O95": [0.58, 2.12, 0.19], "O96": [2.08, 1.26, 2.37], "O97": [9.89, 4.59, 10.34], "O98": [0.5, 7.74, 5.73], "O99": [5.18, 9.02, 3.98], "O100": [2.96, 7.53, 5.2], "O101": [1.43, 1.04, 6.93], "O102": [5.89, 2.27, 9.2], "O103": [5.72, 7.63, 9.23], "O104": [1.58, 5.5, 3.81], "O105": [10.02, 0.15, 2.51], "O106": [4.37, 0.39, 0.47], "O107": [6.69, 6.85, 4.54], "O108": [6.06, 3.04, 1.57], "O109": [4.11, 6.49, 2.99], "As110": [10.08, 0.54, 0.66]}}, "gap_in_hse06_ev": 5.44, "gap_in_r2scan_ev": 4.34, "levels": [{"charges": "+2/+1", "above_valence_edge_in_hse06_ev": 2.48, "below_conduction_edge_in_hse06_ev": 2.96, "above_valence_edge_in_r2scan_ev": 1.49}, {"charges": "+1/0", "above_valence_edge_in_hse06_ev": 1.94, "below_conduction_edge_in_hse06_ev": 3.5, "above_valence_edge_in_r2scan_ev": 1.15}, {"charges": "0/−1", "above_valence_edge_in_hse06_ev": 3.68, "below_conduction_edge_in_hse06_ev": 1.76, "above_valence_edge_in_r2scan_ev": 2.7}, {"charges": "+2/0", "above_valence_edge_in_hse06_ev": 2.21, "below_conduction_edge_in_hse06_ev": 3.23, "above_valence_edge_in_r2scan_ev": 1.32}], "vertical_levels": [{"from_charge": "+2", "to_charge": "+1", "above_valence_edge_in_hse06_ev": 4.57, "below_conduction_edge_in_hse06_ev": 0.87}, {"from_charge": "+1", "to_charge": "+2", "above_valence_edge_in_hse06_ev": 0.3, "below_conduction_edge_in_hse06_ev": 5.14}, {"from_charge": "+1", "to_charge": "0", "above_valence_edge_in_hse06_ev": 3.61, "below_conduction_edge_in_hse06_ev": 1.82}, {"from_charge": "0", "to_charge": "+1", "above_valence_edge_in_hse06_ev": 0.48, "below_conduction_edge_in_hse06_ev": 4.96}, {"from_charge": "−1", "to_charge": "0", "above_valence_edge_in_hse06_ev": 1.83, "below_conduction_edge_in_hse06_ev": 3.61}], "u_by_charge_in_hse06_ev": {"+1": -0.54, "0": 1.74}, "states_in_hse06": [{"charge": "+2", "unpaired_electrons": 0, "lowest_of_the_charges_tried_at_fermi_levels": "below 2.21 eV", "formation_energy_in_r2scan_ev": 4.43, "correction_included_in_hse06_ev": 1.13, "bonds_of_the_added_As": "O at 1.79, O at 1.79, O at 1.80, O at 1.80, O at 1.84, O at 2.10 Å", "other_minima": [{"uncorrected_energy_over_this_in_hse06_ev": 0.09, "unpaired_electrons": 0}], "unpaired_electrons_tried_in_either_method": [0], "starts": {"HSE06": 2, "r²SCAN": 8}, "largest_force_ev_per_angstrom": 0.012, "relaxed_positions_of_atoms_that_moved_over_0.15_angstrom": {"Al11": [10.09, 2.7, 9.26], "O97": [9.98, 4.43, 10.35], "O105": [10.05, 0.21, 2.35]}}, {"charge": "+1", "unpaired_electrons": 1, "carriers": "on or beside the defect", "formation_energy_in_r2scan_ev": 5.92, "correction_included_in_hse06_ev": 0.36, "bonds_of_the_added_As": "O at 1.79, O at 1.80, O at 1.86, O at 2.05, O at 2.12 Å", "atoms_with_most_spin": [{"atom": "As110", "spin": 0.32}, {"atom": "O95", "spin": 0.22, "from_the_added_atom_angstrom": 2.1, "bonds": "Al at 1.84, Al at 1.89, Al at 2.00, As at 2.12 Å"}, {"atom": "O88", "spin": 0.15, "from_the_added_atom_angstrom": 2.1, "bonds": "Al at 1.83, Al at 1.86, Al at 1.87, As at 2.05 Å"}], "unpaired_electrons_tried_in_either_method": [1], "starts": {"HSE06": 1, "r²SCAN": 13}, "largest_force_ev_per_angstrom": 0.02, "relaxed_positions_of_atoms_that_moved_over_0.15_angstrom": {"Al30": [1.53, 9.77, 2.84], "O88": [1.27, 9.65, 1.0], "O95": [0.57, 2.32, 0.08]}}, {"charge": "0", "unpaired_electrons": 0, "carriers": "on or beside the defect", "lowest_of_the_charges_tried_at_fermi_levels": "above 2.21 eV and below 3.68 eV", "formation_energy_in_r2scan_ev": 7.07, "bonds_of_the_added_As": "O at 1.82, O at 1.83, O at 1.95, O at 2.24 Å", "unpaired_electrons_tried_in_either_method": [0, 2], "starts": {"HSE06": 1, "r²SCAN": 20}, "largest_force_ev_per_angstrom": 0.043, "relaxed_positions_of_atoms_that_moved_over_0.15_angstrom": {"Al9": [9.78, 3.43, 0.9], "Al11": [10.13, 2.53, 9.07], "Al16": [3.84, 8.04, 3.79], "Al30": [1.57, 9.72, 2.82], "O52": [3.33, 9.16, 2.57], "O55": [9.79, 0.76, 9.0], "O76": [0.71, 3.33, 7.97], "O88": [1.38, 9.51, 1.03], "O95": [0.6, 2.62, -0.06], "O97": [9.7, 4.86, 10.32], "As110": [10.1, 0.59, 0.85]}}, {"charge": "−1", "unpaired_electrons": 1, "carriers": "on or beside the defect", "lowest_of_the_charges_tried_at_fermi_levels": "above 3.68 eV", "formation_energy_in_r2scan_ev": 9.77, "correction_included_in_hse06_ev": -0.01, "bonds_of_the_added_As": "O at 1.84, O at 1.92 Å", "atoms_with_most_spin": [{"atom": "As110", "spin": 0.66}], "unpaired_electrons_tried_in_either_method": [1], "starts": {"HSE06": 1, "r²SCAN": 15}, "largest_force_ev_per_angstrom": 0.041, "relaxed_positions_of_atoms_that_moved_over_0.15_angstrom": {"Al2": [8.42, 9.64, 3.49], "Al5": [5.61, 6.02, 3.37], "Al8": [-0.07, 8.32, 0.65], "Al9": [9.78, 3.66, 1.05], "Al10": [8.78, 3.07, 5.08], "Al11": [10.07, 2.46, 9.08], "Al12": [8.61, 6.46, 2.29], "Al16": [3.33, 8.15, 3.67], "Al22": [0.65, 6.82, 4.26], "Al24": [2.03, 8.77, 6.08], "Al30": [1.34, 9.69, 2.9], "Al34": [7.48, 1.96, 2.22], "Al37": [0.7, 5.95, 0.07], "Al38": [6.18, 8.54, 5.08], "O45": [2.26, 9.87, 4.55], "O48": [6.73, 6.03, 2.05], "O49": [10.47, 3.42, 5.21], "O52": [3.22, 9.28, 2.19], "O53": [8.2, 2.25, 3.69], "O55": [9.73, 0.7, 8.94], "O56": [4.87, 5.42, 6.24], "O57": [8.8, 8.87, 0.16], "O59": [8.51, 8.32, 8.56], "O64": [0.66, 7.73, 10.15], "O69": [1.54, 7.85, 3.19], "O73": [10.06, 6.72, 1.29], "O80": [6.9, 10.44, 10.5], "O81": [9.74, 9.71, 6.8], "O84": [8.65, 4.65, 1.92], "O86": [8.57, 2.33, 0.89], "O87": [8.07, 8.21, 2.51], "O88": [1.05, 9.61, 1.07], "O90": [7.54, 9.71, 5.03], "O94": [7.17, 0.21, 2.2], "O95": [0.43, 2.25, 0.09], "O97": [9.89, 4.82, 10.33], "O98": [0.57, 7.62, 5.8], "O99": [4.99, 9.0, 3.9], "O100": [3.1, 7.47, 5.35], "O104": [1.59, 5.35, 3.9], "O105": [10.11, -0.42, 3.18], "O108": [6.17, 3.07, 1.72], "As110": [9.9, 0.94, 0.91]}}]}